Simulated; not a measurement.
{"formula": "LuNi7O12", "space_group": "Im-3", "property": "magnetic ground state among collinear orders", "method": {"name": "r²SCAN+U (U = 2.4 eV on Ni)", "program": "dft", "known_error": "On oxides and halides with a U in our tests, it told rightly whether a magnet has a net moment or is an antiferromagnet in 158 of 184, missed measured ordered moments by 0.3 μB on average, and gave an order to 10 of 11 that really have none. Its competing phases and elements may have used one too. Put on one zero, their energies agreed within 0.13 meV per atom in nine of ten, but about one magnetic run in fifty ended in another state."}, "notes": ["The moments are spins alone, and a site's is that within a sphere whose radius is about 0.4 of its atom's shortest bond.", "A label such as Ni1 counts that element's sites, in the structure's order.", "The polarisation is averaged over about 0.1 eV."], "caution": "Some of these results are doubtful; see the notes after them.", "structure": {"cell": {"a": 7.174}, "sites": [["Lu", "2a", 0, 0, 0], ["Ni", "6b", 0, 0.5, 0.5], ["Ni", "8c", 0.25, 0.25, 0.25], ["O", "24g", 0, 0.1735, 0.3056]], "relaxed_in": "r²SCAN+U (U = 2.4 eV on Ni)", "starting_structure": "a calculated one from the Open Quantum Materials Database"}, "values": {"magnetic_order": "ferromagnetic", "kind_of_order_is_decided_in_this_method": true, "net_moment_μB_per_formula_unit": 7.0, "magnetisation_T": 0.44, "site_moments_μB": {"Ni1": 1.11, "Ni2": 1.09, "O": -0.1}, "spin_polarisation_at_fermi_level_percent": 100, "whole_band_gap_of_the_insulating_spin_eV": 1.95, "list_of_orders": [{"order": "parallel spins", "energy_meV_per_magnetic_atom": 0}, {"order": "spins opposed in 1/3 of the Ni1–Ni2 pairs at 3.11 Å and none of the Ni2–Ni2 pairs at 3.59 Å", "energy_meV_per_magnetic_atom": 11.2}, {"order": "spins opposed in all of the Ni1–Ni2 pairs at 3.11 Å and none of the Ni2–Ni2 pairs at 3.59 Å", "energy_meV_per_magnetic_atom": 37}]}, "ground_state": {"method": "r²SCAN+U", "program": "dft", "energy_above_hull_meV_per_atom": 90}, "notes_on_the_results": {"notes": ["By their coarse meshes of k-points, the list's energies can be several meV off.", "This is the lowest state found from ten collinear starts. The list's distances and energies, per Ni, are from rougher runs with fewer k-points, on the structure relaxed from parallel spins. With the two compared states relaxed and with the full k-points, the best other state lies 10.8 meV per Ni higher. The list leaves out further states, from +54 up.", "The Ni ions lie on a symmetry axis and, by a rough count from the net moment, may have their d level partly filled, and no run started from a Jahn–Teller distortion that alternates from ion to ion. So r²SCAN+U could have missed a gap that needs such a distortion, or an order of the orbitals or charges.", "The electrons with a U may settle in several states, and this is the lowest that a search found in this cell.", "It is a half-metal, with its gap in the minority spin.", "The crystal comes out as a metal with its U, which suits insulators: a U favours moments, and an order of charges or orbitals that would open a gap can be missed."]}}